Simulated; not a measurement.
{"material": "Cu(111) on Zr-ended ZrB₂(0001) (aluminium diboride structure)", "family": "metal films on borides", "design": {"metal": "Cu(111)", "substrate": "ZrB2(0001):Zr"}, "interface": "Cu(111) on Zr-ended ZrB₂(0001) (aluminium diboride structure)", "metal_structure": "fcc", "model": "A clean film on a clean face, at 0 K. It is strained to a common cell with at least six of its atoms to a layer, and never to a smaller one or a multiple of that, even where the two lattices match, so it usually meets the face at many different sites. The work of adhesion is the work to part them, or twice the metal's surface energy if that is less. The contact angle follows from it by the Young–Dupré equation.", "method": "r²SCAN+rVV10 with PAW at 450 eV, in the DFT code. The learned potential PET-MAD searched for the face's reconstruction and the film's placing, and DFT relaxed the lowest that it found, with the ceramic's lower half held and the film's outer layers rigid. There is no dipole correction. Each material's crystal and surface energy, and an insulator's band edges, were calculated once beforehand, and aren't among this design's timed runs.", "check_against_measurements": {"summary": "The work of adhesion was compared with published wetting, mostly read at second hand (Samsonov 1973, Passerone 2006 and 2007, and others). Nearly all is of liquid drops, whose works were divided by 0.78, the median ratio of the liquids' measured tensions to the calculated surface energies. On 18 pairs, changes were 1.21 J/m² off, against 1.36 for predicting none. All 18 were calculated to wet fully, though 13 were measured at over 90°, perhaps on oxidised faces. Each value is then twice the metal's surface energy, whatever the substrate. With one disputed pair, Cu on TiB₂, the method is no better than predicting no change. The height is unchecked. Those pairs are all on TiB₂, ZrB₂ and HfB₂, so the other borides are unchecked, as are films of Sb, Bi and compounds.", "properties": {"work of adhesion": {"bar": "missed, with an error in a change of 1.21 J/m² where at most 0.45 was allowed, and 55% of signs right where 80% were needed", "least_change_taken_as_resolved": "1.3 J/m²"}}}, "caution": "Some of these results are doubtful; see the notes after them.", "work_of_adhesion_J_per_m2": 3.71, "work_to_part_J_per_m2": 4.09, "work_to_part_before_sides_relax_J_per_m2": 4.19, "work_to_part_by_PET_MAD_J_per_m2": 3.51, "contact_angle_degrees": 0, "metal_surface_energy_J_per_m2": 1.85, "ceramic_surface_energy_mean_of_both_faces_J_per_m2": 4.35, "first_layer_above_highest_ceramic_atom_angstrom": 2.4, "first_layer_to_nearest_ceramic_atom": {"Cu–B": {"least_angstrom": 4.0, "mean_angstrom": 4.22}, "Cu–Zr": {"least_angstrom": 2.63, "mean_angstrom": 2.74}}, "in_the_top_angstrom_of_a_cell_of_the_bare_face": "1 Zr", "area_angstrom2": 60.7, "film_principal_strains": [-0.0403, -0.0403], "angle_as_laid_between_film_shortest_in_plane_bond_and_face_shortest_repeat_degrees": 10.9, "k_mesh": [4, 4, 1], "structure_relaxed_by_PET_MAD": {"cell_angstrom": [[-6.328, -5.48, 0.0], [1.582, -8.22, 0.0], [0.0, 0.0, 28.517]], "elements": ["B", "B", "B", "B", "B", "B", "B", "B", "B", "B", "B", "B", "B", "B", "Zr", "Zr", "Zr", "Zr", "Zr", "Zr", "Zr", "B", "B", "B", "B", "B", "B", "B", "B", "B", "B", "B", "B", "B", "B", "Zr", "Zr", "Zr", "Zr", "Zr", "Zr", "Zr", "B", "B", "B", "B", "B", "B", "B", "B", "B", "B", "B", "B", "B", "B", "Zr", "Zr", "Zr", "Zr", "Zr", "Zr", "Zr", "Cu", "Cu", "Cu", "Cu", "Cu", "Cu", "Cu", "Cu", "Cu", "Cu", "Cu", "Cu", "Cu", "Cu", "Cu", "Cu", "Cu", "Cu", "Cu", "Cu", "Cu", "Cu", "Cu", "Cu", "Cu", "Cu", "Cu", "Cu", "Cu", "Cu", "Cu", "Cu", "Cu", "Cu", "Cu", "Cu", "Cu", "Cu", "Cu", "Cu", "Cu", "Cu", "Cu", "Cu", "Cu", "Cu", "Cu", "Cu"], "positions_angstrom": [[-3.163, -9.134, 5.5], [-4.745, -6.394, 5.5], [-1.581, -6.393, 5.5], [-3.163, -3.653, 5.5], [0.001, -3.653, 5.5], [0.001, -9.134, 5.5], [-4.745, -11.874, 5.5], [-1.583, -10.046, 5.5], [-3.165, -7.306, 5.5], [-0.001, -7.306, 5.5], [-1.583, -4.566, 5.5], [-4.746, -10.046, 5.5], [-0.001, -1.826, 5.5], [-4.747, -4.566, 5.5], [-3.164, -10.96, 7.142], [-4.746, -8.22, 7.142], [-1.582, -8.22, 7.142], [-3.164, -5.48, 7.142], [0.0, -5.48, 7.142], [-1.582, -2.74, 7.142], [-4.746, -13.7, 7.142], [-3.164, -9.134, 8.954], [-4.746, -6.394, 8.954], [-1.582, -6.393, 8.954], [-3.164, -3.653, 8.954], [0.0, -3.653, 8.954], [0.0, -9.134, 8.954], [-4.746, -11.874, 8.954], [-1.582, -10.047, 8.954], [-3.164, -7.307, 8.954], [0.0, -7.307, 8.954], [-1.582, -4.567, 8.954], [-4.746, -10.047, 8.954], [0.0, -1.827, 8.954], [-4.746, -4.567, 8.954], [-3.163, -10.957, 10.74], [-4.745, -8.219, 10.734], [-1.582, -8.219, 10.734], [-3.164, -5.477, 10.733], [0.002, -5.478, 10.733], [-1.583, -2.738, 10.733], [0.001, 0.004, 10.733], [-3.163, -9.132, 12.522], [-4.746, -6.39, 12.511], [-1.581, -6.391, 12.506], [-3.165, -3.648, 12.52], [0.002, -3.649, 12.512], [0.001, -9.132, 12.512], [-4.743, -11.87, 12.52], [-1.582, -10.044, 12.522], [-3.161, -7.303, 12.513], [0.001, -7.302, 12.512], [-1.581, -4.563, 12.511], [-4.742, -10.043, 12.521], [0.002, -1.823, 12.506], [-4.744, -4.561, 12.519], [-3.161, -10.959, 14.26], [-4.75, -8.205, 14.224], [-1.576, -8.206, 14.226], [-3.154, -5.478, 14.22], [-0.004, -5.477, 14.221], [-1.568, -2.732, 14.223], [1.583, -8.225, 14.22], [-3.937, -6.783, 16.595], [-0.766, -4.04, 16.595], [-4.754, -9.132, 16.749], [-1.56, -6.318, 16.58], [0.877, -5.915, 16.728], [-3.128, -10.869, 16.941], [-2.429, -8.602, 16.744], [0.033, -8.13, 16.596], [-5.421, -4.927, 16.705], [-2.394, -2.125, 16.718], [0.021, -1.752, 16.584], [-3.105, -4.408, 16.701], [-5.247, -6.32, 18.796], [-2.072, -3.559, 18.828], [0.276, -3.107, 18.809], [-2.871, -5.856, 18.783], [-0.507, -5.397, 18.79], [-4.474, -10.422, 18.918], [-3.681, -8.129, 18.847], [-1.288, -7.671, 18.795], [1.086, -7.238, 18.835], [-2.07, -9.942, 18.918], [-1.281, -1.277, 18.801], [-4.443, -4.044, 18.905], [-0.236, -0.367, 20.961], [-3.4, -3.107, 20.961], [-1.027, -2.65, 20.961], [-4.191, -5.39, 20.961], [-1.818, -4.934, 20.961], [0.555, -4.477, 20.961], [-4.982, -7.674, 20.961], [-2.609, -7.217, 20.961], [-0.236, -6.76, 20.961], [-3.4, -9.5, 20.961], [-1.027, -9.044, 20.961], [-4.191, -11.784, 20.961], [-3.927, -6.76, 23.016], [-0.763, -4.02, 23.016], [-4.718, -9.044, 23.016], [-1.554, -6.304, 23.016], [0.819, -5.847, 23.016], [-3.136, -10.87, 23.016], [-2.345, -8.587, 23.016], [0.028, -8.13, 23.016], [-5.509, -4.934, 23.016], [-2.345, -2.194, 23.016], [0.028, -1.737, 23.016], [-3.136, -4.477, 23.016]]}, "structure_relaxed_by_DFT": {"cell_angstrom": [[-6.328, -5.48, 0.0], [1.582, -8.22, 0.0], [0.0, 0.0, 28.517]], "elements": ["B", "B", "B", "B", "B", "B", "B", "B", "B", "B", "B", "B", "B", "B", "Zr", "Zr", "Zr", "Zr", "Zr", "Zr", "Zr", "B", "B", "B", "B", "B", "B", "B", "B", "B", "B", "B", "B", "B", "B", "Zr", "Zr", "Zr", "Zr", "Zr", "Zr", "Zr", "B", "B", "B", "B", "B", "B", "B", "B", "B", "B", "B", "B", "B", "B", "Zr", "Zr", "Zr", "Zr", "Zr", "Zr", "Zr", "Cu", "Cu", "Cu", "Cu", "Cu", "Cu", "Cu", "Cu", "Cu", "Cu", "Cu", "Cu", "Cu", "Cu", "Cu", "Cu", "Cu", "Cu", "Cu", "Cu", "Cu", "Cu", "Cu", "Cu", "Cu", "Cu", "Cu", "Cu", "Cu", "Cu", "Cu", "Cu", "Cu", "Cu", "Cu", "Cu", "Cu", "Cu", "Cu", "Cu", "Cu", "Cu", "Cu", "Cu", "Cu", "Cu", "Cu", "Cu"], "positions_angstrom": [[-3.163, -9.134, 5.5], [-4.745, -6.394, 5.5], [-1.581, -6.393, 5.5], [-3.163, -3.653, 5.5], [0.001, -3.653, 5.5], [0.001, -9.134, 5.5], [-4.745, -11.874, 5.5], [-1.583, -10.046, 5.5], [-3.165, -7.306, 5.5], [-0.001, -7.306, 5.5], [-1.583, -4.566, 5.5], [-4.746, -10.046, 5.5], [-0.001, -1.826, 5.5], [-4.747, -4.566, 5.5], [-3.164, -10.96, 7.142], [-4.746, -8.22, 7.142], [-1.582, -8.22, 7.142], [-3.164, -5.48, 7.142], [0.0, -5.48, 7.142], [-1.582, -2.74, 7.142], [-4.746, -13.7, 7.142], [-3.164, -9.134, 8.954], [-4.746, -6.394, 8.954], [-1.582, -6.393, 8.954], [-3.164, -3.653, 8.954], [0.0, -3.653, 8.954], [0.0, -9.134, 8.954], [-4.746, -11.874, 8.954], [-1.582, -10.047, 8.954], [-3.164, -7.307, 8.954], [0.0, -7.307, 8.954], [-1.582, -4.567, 8.954], [-4.746, -10.047, 8.954], [0.0, -1.827, 8.954], [-4.746, -4.567, 8.954], [-3.164, -10.96, 10.74], [-4.745, -8.221, 10.738], [-1.583, -8.222, 10.737], [-3.165, -5.48, 10.736], [0.001, -5.48, 10.737], [-1.584, -2.74, 10.737], [-0.0, 0.001, 10.736], [-3.164, -9.137, 12.514], [-4.747, -6.394, 12.504], [-1.582, -6.394, 12.5], [-3.167, -3.652, 12.51], [0.001, -3.653, 12.505], [-0.001, -9.135, 12.505], [-4.744, -11.872, 12.511], [-1.585, -10.049, 12.512], [-3.163, -7.309, 12.506], [-0.0, -7.306, 12.505], [-1.583, -4.567, 12.504], [-4.744, -10.048, 12.513], [-0.0, -1.828, 12.5], [-4.746, -4.564, 12.51], [-3.164, -10.965, 14.241], [-4.752, -8.211, 14.214], [-1.576, -8.213, 14.212], [-3.162, -5.487, 14.204], [-0.01, -5.481, 14.207], [-1.575, -2.741, 14.208], [1.577, -8.228, 14.206], [-3.946, -6.779, 16.57], [-0.77, -4.034, 16.57], [-4.761, -9.128, 16.707], [-1.568, -6.312, 16.504], [0.871, -5.911, 16.678], [-3.133, -10.862, 16.873], [-2.437, -8.591, 16.696], [0.027, -8.12, 16.57], [-5.425, -4.922, 16.658], [-2.401, -2.115, 16.669], [0.013, -1.748, 16.519], [-3.108, -4.4, 16.646], [-5.246, -6.318, 18.744], [-2.075, -3.556, 18.78], [0.275, -3.105, 18.761], [-2.869, -5.853, 18.738], [-0.506, -5.397, 18.749], [-4.472, -10.421, 18.861], [-3.68, -8.129, 18.802], [-1.288, -7.668, 18.753], [1.09, -7.234, 18.787], [-2.073, -9.941, 18.858], [-1.281, -1.274, 18.75], [-4.442, -4.039, 18.846], [-0.232, -0.371, 20.898], [-3.396, -3.111, 20.898], [-1.024, -2.654, 20.898], [-4.187, -5.394, 20.898], [-1.814, -4.937, 20.898], [0.558, -4.481, 20.898], [-4.978, -7.678, 20.898], [-2.605, -7.221, 20.898], [-0.232, -6.764, 20.898], [-3.396, -9.504, 20.898], [-1.023, -9.048, 20.898], [-4.187, -11.788, 20.898], [-3.924, -6.764, 22.954], [-0.76, -4.024, 22.954], [-4.715, -9.048, 22.954], [-1.551, -6.308, 22.954], [0.822, -5.851, 22.954], [-3.133, -10.874, 22.954], [-2.342, -8.591, 22.954], [0.031, -8.134, 22.954], [-5.506, -4.937, 22.954], [-2.342, -2.197, 22.954], [0.031, -1.741, 22.954], [-3.133, -4.481, 22.954]]}, "work_of_adhesion_is_capped": "The calculated work to part is larger than the metal's own work of cohesion, so the work of adhesion is the latter. The work to part is the interface's, and a margin of under about 0.1 J/m² doesn't settle which would break first.", "notes_on_the_results": {"known_limit": "The work to part is the strained film's, while the metal's surface energy is the unstrained one. The contact angle, the cap on the work of adhesion and any interface energy therefore mix the two, and may be biased where the strain changes the film's area by over 5%, as it does in this cell. The size of that bias wasn't calculated. "}, "run_times": ["search of a film's placings with PET-MAD (111 atoms): 39 s on 16 vCPUs (AMD EPYC).", "r²SCAN+rVV10 relaxation of a slab, 5 runs (48 to 111 atoms): 39 to 266 s each on 16 vCPUs (AMD EPYC, Intel Xeon)."]}